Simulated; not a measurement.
{"formula": "AgIn(BF4)2", "space_group": "P-3", "property": "band gap under pressure", "method": {"name": "r²SCAN, from cells of slightly less and more volume with the shape and atoms relaxed, at 0 K", "program": "dft", "known_error": "In our tests of r²SCAN on nine mostly stiff crystals without moments, the gap's dE/d ln V was on average 1.0 eV from the measured one and its dE/dP 7 meV per GPa, though a soft crystal's error per GPa can be many times that."}, "notes": ["The remaining notes are on the crystal's structure and ground state.", "r²SCAN puts Cu's and Ag's filled d levels too high, so such a compound's gap is typically 1 to 2 eV too narrow, and can close."], "values": {"gap_slope_with_pressure_meV_per_GPa": -137, "gap_slope_with_log_volume_eV": 1.63, "least_direct_gap_slope_with_log_volume_eV": 1.47, "hydrostatic_bulk_modulus_GPa": 11.8}, "structure": {"cell": {"a": 5.005, "c": 8.287}, "sites": [["Ag", "1a", 0, 0, 0], ["In", "1b", 0, 0, 0.5], ["B", "2d", "1/3", "2/3", 0.2515], ["F", "2d", "1/3", "2/3", 0.422], ["F", "6g", 0.0707, 0.3995, 0.1975]], "relaxed_in": "r²SCAN", "starting_structure": "a calculated one from the Alexandria database"}, "ground_state": {"method": "r²SCAN", "program": "dft", "energy_above_hull_meV_per_atom": 48, "band_gap_eV": 4.04, "magnetic_order": "none"}, "notes_on_the_results": {"notes": ["With 2% less and more volume (steps of 0.02 in ln V), and the shape and atoms relaxed, the pressure changes by +0.25 and −0.22 GPa, which is a bulk modulus of 11.8 GPa. Each 1% of volume changes a by 0.27% and c by 0.45%.", "The r²SCAN gap changes by −33 meV when squeezed and by +32 meV when stretched, so dE/d ln V is 1.63 eV and dE/dP is −137.4 meV per GPa.", "The least direct gap changes by −30 meV when squeezed and by +29 meV when stretched, so its dE/d ln V is 1.47 eV and its dE/dP is −124.7 meV per GPa."]}, "run_times": {"this_property": ["r²SCAN relaxation in a fixed cell, 7 runs (12 atoms, 288 k-points): from 9 s (1 step) to 20 s (3 steps) on 16 vCPUs, summing to 93 s.", "r²SCAN single point with band energies, 3 runs (12 atoms, 75 k-points, bands at 48 k-points): 14 to 15 s each on 4 vCPUs (AMD EPYC), summing to 43 s.", "Together these used 28 vCPU-minutes."]}}